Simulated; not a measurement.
{"formula": "La2ScGe2", "space_group": "P4/mbm", "property": "plasma frequency and Fermi velocity", "method": {"name": "r²SCAN", "program": "The DFT code and BoltzTraP2 26.3.1", "known_error": "In our tests on 28 metals, its plasma frequencies missed the measured ones by 13% in the median and were mostly too high, most of all in the magnets Fe and FeSn, at 1.7 and 2.6 times the measured."}, "notes": ["BoltzTraP2 interpolated the bands from 518 irreducible k-points. The sums over the Fermi surface are at 300 K, without spin–orbit coupling. The plasma frequency is Drude's, unscreened. All electrons are taken to have one mean free path λ, which isn't calculated. Correlations that make electrons heavier are left out.", "These are the figures of the magnetic order that is given, and can change much with that order."], "caution": "The crystal's structure or ground state is in some doubt; see the notes after the results.", "values": {"plasma_frequency_eV": 2.11, "rms_fermi_velocity_1e5_m_per_s": 3.01, "resistivity_times_mean_free_path_1e-16_ohm_m2": 35.3, "lowest_plasma_frequency_eV": 1.68, "highest_plasma_frequency_eV": 2.3, "resistivity_times_mean_free_path_along_best_axis_1e-16_ohm_m2": 30.4, "resistivity_times_mean_free_path_along_worst_axis_1e-16_ohm_m2": 52.0, "spin_polarisation_of_current_percent": 17}, "structure": {"cell": {"a": 7.587, "c": 4.561}, "sites": [["La", "4g", 0.1754, 0.6754, 0], ["Sc", "2b", 0, 0, 0.5], ["Ge", "4h", 0.3756, 0.8756, 0.5]], "relaxed_in": "r²SCAN", "starting_structure": "a calculated one from the Alexandria database"}, "ground_state": {"method": "r²SCAN", "program": "dft", "energy_above_hull_meV_per_atom": 61, "magnetic_order": "ferromagnetic"}, "notes_on_the_results": {"notes": ["The plasma frequency is 2.30 eV in the ab plane and 1.68 along c, with a root mean square of 2.11.", "The resistivity times λ is 30.4 × 10⁻¹⁶ Ω m² in the ab plane and 52.0 along c, with a harmonic mean of 35.3.", "The mean plasma frequency is 1.61 eV for the majority spin and 1.36 eV for the minority spin, which add in squares. In these sums the two spins have 0.28 and 0.22 states per eV and atom, with root-mean-square velocities of 3.06 and 2.94 × 10⁵ m/s. With one relaxation time, the current's spin polarisation is 17%, in favour of the majority spin.", "The remaining notes are on the crystal's structure and ground state.", "DFT often gives a metal weak moments that the real one lacks, so this one's may not be real."]}, "run_times": {"this_property": ["r²SCAN single point with band energies, 7 runs (10 atoms, 350 k-points, spin-polarised): from 22 s (bands at 90 k-points) to 83 s (bands at 320 k-points) on 16 vCPUs (Intel Xeon), summing to 6.2 min.", "BoltzTraP2, band interpolation and Boltzmann transport, 4 runs (10 atoms): from 3 s (15 bands, 40 irreducible k-points) to 5 s (15 bands, 518 irreducible k-points) on 4 vCPUs (AMD EPYC), summing to 15 s.", "Together these used 99 vCPU-minutes."]}}